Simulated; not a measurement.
{"formula": "TlInSiF6", "space_group": "P3m1", "property": "band gap", "method": {"name": "HSE06, without phonons or spin–orbit coupling, but for the values that name the coupling", "program": "dft", "known_error": "In our tests on ten halides of Tl or Pb, HSE06 without spin–orbit coupling missed the measured gap by 0.3 eV on average, either way."}, "notes": ["The change that spin–orbit coupling makes to the gap is from HSE06 made self-consistent with it.", "In our tests on five halides of Tl or Pb, HSE06's gap with the coupling was 0.4 to 1.0 eV narrower than the measured one."], "structure": {"cell": {"a": 5.718, "c": 4.946}, "sites": [["Tl", "1a", 0, 0, 0], ["In", "1b", "1/3", "2/3", 0.4183], ["Si", "1c", "2/3", "1/3", 0.6637], ["F", "3d", 0.5253, 0.4747, 0.8579], ["F", "3d", 0.8077, 0.1923, 0.4673]], "relaxed_in": "r²SCAN", "starting_structure": "a calculated one from the Alexandria database"}, "values": {"band_gap_eV": 4.99, "gap_type": "indirect", "valence_top_at": "H", "conduction_bottom_at": "K", "least_direct_gap_eV": 5.04, "least_direct_gap_at": "K", "band_gap_with_spin_orbit_eV": 4.64, "least_direct_gap_with_spin_orbit_eV": 4.69}, "ground_state": {"method": "r²SCAN", "program": "dft", "energy_above_hull_meV_per_atom": 10, "band_gap_eV": 4.38, "band_gap_with_spin_orbit_eV": 4.0, "magnetic_order": "none"}, "run_times": {"this_property": ["HSE06 single point with band energies (9 atoms, 48 k-points, bands at 2 k-points): 19 s on 16 vCPUs (Intel Xeon).", "HSE06 single point (9 atoms, 36 k-points): 8 s on 16 vCPUs (Intel Xeon).", "HSE06+SOC single point (9 atoms, 36 k-points): 47 s on 16 vCPUs (AMD EPYC).", "Together these used 20 vCPU-minutes."]}}